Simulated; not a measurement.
{"formula": "SrAl2Se4", "space_group": "Cccm", "property": "point defect", "of": {"defect": "interstitial H"}, "method": {"name": "HSE06 supercell at one k-point, with the atoms held where r²SCAN+rVV10 left them after a search in PBEsol, and corrected for its size", "program": "VASP 6.6.1, with our DFT code for the band gap and the permittivities, and pydefect 0.10.1 for the correction", "known_error": "Hydrogen's levels were 0.09 eV from measured ones on average in eight semiconductors, though in wide gaps it came out deep where a shallow state is also seen."}, "notes": ["Charges from +1 to −1 were calculated, in a supercell of 56 atoms whose images lie 12.4 Å apart. There, at one mean-value k-point, away from Γ, VASP relaxed eleven defect structures with PBEsol, and then, with r²SCAN+rVV10, the best at each charge that the defect held. A relaxation stops, often at its first step in the second functional, once it is predicted to gain under 4 meV more in the first or 8 meV in the second, and that gain is counted. One that runs out of steps may have up to 50 meV left. The size correction (after Kumagai and Oba) uses a static permittivity of 7.9 to 9.6 by axis.", "Only its likeliest places were calculated, so a lower one may have been missed. Only the nearest neighbours are listed, so longer bonds may be left out.", "The remaining notes are on the crystal's structure and ground state.", "The gap in r²SCAN+rVV10 is typically 20 to 30% too narrow, by our tests."], "caution": "Some of these results are doubtful; see the notes after them.", "values": {"host_band_gap_eV": 4.1, "stable_charges": [1, -1], "transition_levels": [{"charges": "+1/-1", "above_valence_band_eV": 2.07, "below_conduction_band_eV": 2.03}]}, "structure": {"cell": {"a": 6.204, "b": 10.927, "c": 10.959}, "sites": [["Sr", "4a", 0, 0, 0.25], ["Al", "8l", 0.001, 0.2591, 0], ["Se", "8k", 0.25, 0.25, 0.1672], ["Se", "8l", 0.2365, 0.9167, 0]], "relaxed_in": "r²SCAN+rVV10", "starting_structure": "a calculated one from the Materials Project"}, "ground_state": {"method": "r²SCAN+rVV10", "program": "our DFT code", "energy_above_hull_meV_per_atom": 0, "magnetic_order": "none"}, "notes_on_the_results": {"notes": ["VASP then ran HSE06 on four of the defect's structures and on the perfect cell, with the atoms held. Those are the states that were stable in r²SCAN or might become so, and the hybrid hasn't tested any other charge. The valence-band top is the perfect cell's highest level, moved by r²SCAN's step from its k-point to the true top, and the gap of 4.1 eV is HSE06's by our DFT code.", "As the Fermi level rises through the gap, the defect's charge goes from +1 to −1. (+1/−1) lies 2.07 eV above the valence-band top and 2.03 eV below the conduction-band bottom. It takes more than one electron at once (negative U), and there the charge 0 lies 0.52 eV higher.", "Counting from the valence-band top, the study from r²SCAN+rVV10's energies, in the same gap, has (+1/−1) at 2.03 eV.", "At a charge of +1, it has 1 Se at 1.49 Å. At a charge of −1, it has 1 Al at 1.64 Å.", "HSE06 often makes so wide a gap too narrow, by a few tenths of an eV or, in the widest, by over 2 eV, so levels may lie further from one edge or both than is given, and one just inside the true gap may be missed."]}, "run_times": {"this_property": ["Our DFT code, r²SCAN single point, 2 runs (14 atoms): 10 s (32 k-points) and 17 s (108 k-points) on 4 vCPUs (AMD EPYC).", "Our DFT code, r²SCAN single point with band energies (14 atoms, 32 k-points, bands at 57 k-points): 11 s on 16 vCPUs (AMD EPYC).", "Our DFT code, r²SCAN single point with band energies (14 atoms, 32 k-points, bands at 26 k-points): 15 s on 4 vCPUs (AMD EPYC).", "Our DFT code, HSE06 single point with band energies (14 atoms, 18 k-points, bands at 5 k-points): 47 s on 16 vCPUs (AMD EPYC).", "Our DFT code, r²SCAN single point with band energies (14 atoms, 75 k-points, bands at 4 k-points): 9 s on 4 vCPUs (AMD EPYC).", "Our DFT code, r²SCAN DFPT Γ-point phonons, permittivity and Born charges with their ground state (14 atoms, 32 k-points, further k-points of its own for the field's response): 22 s on 16 vCPUs (AMD EPYC).", "pydefect, finite-size charge corrections, 20 runs: 2 to 3 s each on 4 vCPUs (AMD EPYC), summing to 46 s.", "Its runs, timed or not, include those on the perfect crystal, and the semilocal search for the defect's structures."]}}